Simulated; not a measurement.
{"formula": "ZrGe2O6", "space_group": "C2/c", "property": "point defect", "of": {"defect": "interstitial O"}, "method": {"name": "r²SCAN supercell at one k-point, searched from several starting structures in PBEsol, corrected for its size, and set against HSE06's band edges", "program": "VASP 6.6.1, with our DFT code for the band edges and the permittivity, and pydefect 0.10.1 for the correction"}, "notes": ["Charges from +4 to −2 were calculated, in a supercell of 72 atoms whose images lie 10.2 Å apart. There, at one mean-value k-point, away from Γ, VASP relaxed 23 defect structures with PBEsol, and then, with r²SCAN, the best at each charge that the defect held. A relaxation stops, often at its first step in the second functional, once it is predicted to gain under 4 meV more in the first or 8 meV in the second, and that gain is counted. One that runs out of steps may have up to 50 meV left. The size correction (after Kumagai and Oba) uses a static permittivity of 7.7 to 9.5 by axis.", "Each charge's spin was chosen at a k-point that splits degenerate levels, and in PBEsol unless another came close there, so a higher one may be the true one. Only its likeliest places were calculated, so a lower one may have been missed. Only the nearest neighbours are listed, so longer bonds may be left out.", "The remaining notes are on the crystal's structure and ground state.", "The gap in r²SCAN is typically 20 to 30% too narrow, by our tests."], "caution": "Some of these results are doubtful; see the notes after them.", "structure": {"cell": {"a": 10.239, "b": 9.358, "c": 5.659, "beta": 109.38}, "sites": [["Zr", "4e", 0, 0.1094, 0.25], ["Ge", "8f", 0.2014, 0.4182, 0.2507], ["O", "8f", 0.1159, 0.0618, 0.6303], ["O", "8f", 0.1339, 0.492, 0.9538], ["O", "8f", 0.1455, 0.2426, 0.23]], "relaxed_in": "r²SCAN", "starting_structure": "a calculated one from the Alexandria database"}, "values": {"stable_charges": null, "transition_levels": null, "formation_energy_with_fermi_level_at_valence_band_top_eV": null, "formation_energy_with_fermi_level_in_mid_gap_eV": null}, "ground_state": {"method": "r²SCAN", "program": "our DFT code", "energy_above_hull_meV_per_atom": 69, "magnetic_order": "none"}, "notes_on_the_results": {"notes": ["The band edges are HSE06's, by our DFT code, 6.1 eV apart. Aligned by the mean electrostatic potential, HSE06's valence-band top lies 0.83 eV below r²SCAN's, and its conduction-band bottom 0.37 eV above r²SCAN's, whose gap is 4.86 eV with the supercell's settings. Unless it is said below, a deep level stays put while those edges move, so its depth changes by that edge's shift.", "The defect's levels aren't settled, since at a charge of +4, +3 and +2 the whole cell rearranged. Started from the same rearrangement, the perfect supercell gains nothing that matters in PBEsol, so the rearrangement is the defect's own, and reaches too far for this cell.", "The study goes on without counting those runs of the defect, so none of the numbers below is settled. That leaves no calculated state at a charge of +4 and +3, though one there may be stable. It may lie far lower, so any formation energy below may be far too high, and any charge beyond those that were calculated is a guess. As the Fermi level rises through the gap, the defect's charge goes from +2 to +1, then 0, then −2. (+2/+1) lies 0.26 eV above the valence-band top and 5.79 eV below the conduction-band bottom. (+1/0) lies 2.00 eV above the valence-band top and 4.05 eV below the conduction-band bottom. (0/−2) lies 3.25 eV above the valence-band top and 2.80 eV below the conduction-band bottom. It takes more than one electron at once, but there the charge −1 lies 0.07 eV higher, so near that a negative U isn't shown.", "At a charge of −2, it has 2 Ge at 1.86 Å, and 2 O atoms have moved 0.6 to 0.8 Å off their sites. At a charge of 0, it has 1 O at 1.49 Å. At a charge of +1, with one unpaired electron and 94% of the atoms' spin on two O, it has 1 O at 1.34 Å, and one Ge atom has moved 1.1 Å away from it. At a charge of +2, it has 1 O at 1.27 Å, and one Ge atom has moved 1.3 Å away from it.", "Formation energy, not settled: 2.67 eV with the Fermi level in mid-gap (0.40 eV at the valence-band top and −2.93 eV at the conduction-band bottom), under the conditions of growth that favour the defect most, with a chemical potential, counted from the element at 0 K, of −1.10 eV for O, in equilibrium with O₂ gas at 1000 K and 1 bar. Under the conditions that favour it least, it costs 1.63 eV more. Where the energy is below zero, the defect would form until it had moved the Fermi level. These energies put the crystal 69 meV per atom above its competing phases of other formulas, so it is taken as level with them, which narrows the chemical potentials' range or fixes them.", "At a charge of −2 the defect can capture a hole from the valence-band top, which frees 3.19 eV. Its luminescence isn't settled, since its levels aren't, so these numbers are only for information. The atoms then move, by 6.0 amu^½ Å in mass-weighted distance, and give 1.26 eV to phonons, so the emission peaks at 1.92 eV. Of that relaxation, 0.31 eV is the correction for the cell's size, mostly for the ions' polarisation beyond it. The motion and its forces are only those within the cell. By the forces that set off that motion, the phonons' mean energy is 44 meV, and so the Huang–Rhys factor is 29. That makes the band 0.56 eV wide at half its height in the cold, and 0.67 eV at 300 K. The two states' parabolas cross 0.73 eV up, which is the classical barrier to capture without light. Any error in HSE06's gap passes into these energies. This capture is at the level (−1/−2), 3.19 eV above the valence-band top and 2.87 eV below the conduction-band bottom. That isn't among the levels above, since the state at a charge of −1 misses being stable by 0.07 eV where it comes nearest. In that state, with one unpaired electron and 72% of the atoms' spin on one O, it has 2 Ge at 1.97 Å and 2 O at 2.28 Å.", "At a charge of +4, +3 and +2 at least one starting structure didn't settle, or rearranged the whole cell, and is left out. That near the valence-band top, and at so high a charge, (+2/+1) may not lie in the gap at all, given the error of the correction for the cell's size.", "These further numbers aren't settled. States at a charge of +4 and +2 aren't counted, since the whole cell rearranged. If they are counted, then by r²SCAN's own states, at +4, +2, +1, 0, −1 and −2, (+2/+1) lies 1.45 eV above the valence-band top, and the uncounted state at a charge of +4 misses being stable by 0.79 eV."], "on_the_method": {"known_error": "This sort of defect wasn't checked systematically, but donors' levels deeper than 0.1 eV were 0.4 eV from measured ones on average, and anion vacancies' 0.6 eV; formation energies were 0.5 eV off for Schottky and Frenkel pairs, nearly all in halides, and a like calculation of neutral oxygen vacancies was 0.8 eV off."}}, "run_times": {"this_property": ["Our DFT code, r²SCAN single point (18 atoms, 36 k-points): 9 s on 4 vCPUs (AMD EPYC).", "Our DFT code, HSE06 single point with band energies (18 atoms, 24 k-points, bands at 1 k-point): 59 s on 16 vCPUs (AMD EPYC).", "Our DFT code, r²SCAN single point with band energies (18 atoms, 75 k-points, bands at 4 k-points): 16 s on 4 vCPUs (AMD EPYC).", "Our DFT code, r²SCAN DFPT Γ-point phonons, permittivity and Born charges with their ground state (18 atoms, 36 k-points, further k-points of its own for the field's response): 51 s on 16 vCPUs (AMD EPYC).", "pydefect, finite-size charge corrections, 27 runs: 2 to 3 s each on 4 vCPUs (AMD EPYC), summing to 66 s.", "Its runs, timed or not, include those on the perfect crystal, and any on an element, but not those behind its hull of competing phases."]}}